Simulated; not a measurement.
{"formula": "Cs2KLaBr6", "space_group": "P2_1/c", "property": "band gap", "method": {"name": "HSE06, without phonons or spin–orbit coupling, but for the values that name the coupling", "program": "dft"}, "notes": ["HSE06's band edges were sought on its k-mesh, at points where the ground state's bands lie at or near their edges, and where its own levels pointed to a narrower gap. So a place that symmetry doesn't fix is usually taken from those bands, and is only rough.", "The change that spin–orbit coupling makes to the gap is from HSE06 made self-consistent with it.", "Coordinates of k are in the reciprocal axes of the conventional cell."], "structure": {"cell": {"a": 7.954, "b": 8.659, "c": 14.183, "beta": 123.42}, "sites": [["Cs", "4e", 0.2227, 0.0766, 0.7516], ["K", "2a", 0, 0, 0], ["La", "2d", 0.5, 0, 0.5], ["Br", "4e", 0.1531, 0.1803, 0.4589], ["Br", "4e", 0.2807, 0.7083, 0.4571], ["Br", "4e", 0.3433, 0.0177, 0.2592]], "relaxed_in": "r²SCAN+rVV10", "starting_structure": "a calculated one from the Alexandria database"}, "values": {"band_gap_eV": 5.82, "gap_type": "indirect", "valence_top_at": "near k = (0, 0.38, 0)", "conduction_bottom_at": "Γ", "least_direct_gap_eV": 5.86, "least_direct_gap_at": "Γ", "band_gap_with_spin_orbit_eV": 5.69, "gap_type_with_spin_orbit": "direct", "valence_top_with_spin_orbit_at": "Γ", "least_direct_gap_with_spin_orbit_eV": 5.69}, "ground_state": {"method": "r²SCAN+rVV10", "program": "dft", "energy_above_hull_meV_per_atom": 27, "band_gap_eV": 4.69, "magnetic_order": "none"}, "notes_on_the_results": {"notes": ["At their nearest, the two edges' k-points lie 0.28 Å⁻¹ apart."], "on_the_method": {"known_error": "In our tests on ten ionic halides to which it gave 4 to 6 eV, HSE06 was 1.1 to 2.6 eV narrower than the measured band gap."}}, "run_times": {"this_property": ["HSE06 single point with band energies, 2 runs (20 atoms): 28 s (6 k-points, bands at 10 k-points) and 56 s (8 k-points, bands at 8 k-points) on 32 vCPUs (Intel Xeon).", "r²SCAN+SOC single point with band energies (20 atoms, 8 k-points, with a search for the band edges over many further k-points): 33 s on 16 vCPUs (Intel Xeon).", "HSE06+SOC single point with band energies (20 atoms, 6 k-points, bands at 2 k-points): 97 s on 32 vCPUs (Intel Xeon).", "r²SCAN single point (20 atoms, 12 k-points): 18 s on 4 vCPUs (Intel Xeon).", "r²SCAN single point (20 atoms, 60 k-points): 25 s on 16 vCPUs (Intel Xeon).", "r²SCAN single point with band energies, 3 runs (20 atoms, 12 k-points): from 6 s (bands at 10 k-points) to 46 s (bands at 52 k-points) on 16 vCPUs, summing to 74 s.", "Together these used 2.2 vCPU-hours."]}}